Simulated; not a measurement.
{"formula": "Sr5Ta4O15", "space_group": "P-3m1", "property": "Seebeck coefficient against doping and temperature", "of": {"carriers": "electrons"}, "method": {"name": "Boltzmann equation at a constant relaxation time, on HSE06's bands with spin–orbit coupling, as our own script fitted them to its levels and r²SCAN's", "program": "The DFT code and BoltzTraP2 26.3.1", "known_error": "In our only tests with gaps over 1 eV in r²SCAN, on three oxides and TiCoSb, whose gaps reach 2.2 eV, it fell short of all 14 measured coefficients, typically by a third. Our checks add no k-points between the lines that a note describes, so a value can occasionally be off by several times what they show, above all where many bands cross near an edge, as in a supercell."}, "notes": ["Each mass is that of one parabolic band with as many electrons and the same conductivity or Seebeck coefficient.", "While one sign of carrier conducts, the coefficient depends on how the relaxation time changes with energy, and not on its length. The second set of values has scattering in proportion to the density of states, which in doped crystals missed measurements by more, nearly always falling short, and sometimes had the wrong sign.", "Doping only moves the Fermi level in the static crystal's bands, which is crude at 10²¹ per cm³. Phonon drag and polarons are left out, and whether the crystal can be so doped or so heated isn't calculated.", "The remaining notes are on the crystal's structure and ground state.", "In a wide-gap oxide of Ti, V, Nb, Ta, Mo or W, the gap in r²SCAN is typically 0 to 15% below the measured edge of absorption, by our tests.", "With spin–orbit coupling a gap in r²SCAN is usually too narrow, so it needn't be nearer the real one than the gap without."], "caution": "Some of these results are doubtful; see the notes after them.", "structure": {"cell": {"a": 5.661, "c": 11.538}, "sites": [["Sr", "1a", 0, 0, 0], ["Sr", "2d", "1/3", "2/3", 0.2219], ["Sr", "2d", "1/3", "2/3", 0.5598], ["Ta", "2c", 0, 0, 0.3179], ["Ta", "2d", "1/3", "2/3", 0.8952], ["O", "3e", 0.5, 0, 0], ["O", "6i", 0.1651, 0.8349, 0.8074], ["O", "6i", 0.1687, 0.8313, 0.3908]], "relaxed_in": "r²SCAN", "starting_structure": "a calculated one from the Materials Project"}, "values": {"net_doping_per_cm3": [1e+18, 1e+19, 1e+20, 1e+21], "seebeck_coefficient_microvolt_per_K": {"300 K": [-516, -320, -143, -63], "600 K": [-634, -437, -250, -116], "900 K": [-709, -511, -319, -154]}, "seebeck_coefficient_with_scattering_by_density_of_states_microvolt_per_K": {"300 K": [-461, -266, -93, -24], "600 K": [-558, -361, -173, -57], "900 K": [-627, -429, -238, -101]}, "seebeck_coefficient_by_axis_microvolt_per_K": {"a": {"300 K": [-518, -322, -144, -62], "600 K": [-635, -438, -251, -116], "900 K": [-710, -512, -319, -154]}, "c": {"300 K": [-433, -235, -38, null], "600 K": [-534, -337, null, null], "900 K": [null, null, null, null]}}, "conductivity_over_relaxation_time_1e18_per_ohm_m_s": {"300 K": [0.024, 0.24, 2.0, 15], "600 K": [0.019, 0.19, 1.8, 15], "900 K": [0.017, 0.17, 1.6, 15]}, "conductivity_over_relaxation_time_by_axis_1e18_per_ohm_m_s": {"a": {"300 K": [0.035, 0.35, 3.0, 23], "600 K": [0.028, 0.28, 2.6, 23], "900 K": [0.025, 0.25, 2.4, 22]}, "c": {"300 K": [0.0016, 0.015, 0.07, null], "600 K": [0.00058, 0.0056, null, null], "900 K": [null, null, null, null]}}, "fermi_level_above_the_conduction_band_bottom_eV": {"300 K": [-0.09, -0.03, 0.04, 0.21], "600 K": [-0.25, -0.13, 0.0, 0.19], "900 K": [-0.44, -0.26, -0.07, 0.16]}, "conductivity_mass_in_electron_masses": {"300 K": [1.2, 1.2, 1.4, 1.8], "600 K": [1.5, 1.5, 1.6, 1.9], "900 K": [1.7, 1.7, 1.7, 1.9]}, "seebeck_mass_in_electron_masses": {"300 K": [1.2, 1.2, 1.2, 2.1], "600 K": [1.5, 1.5, 1.6, 2.1], "900 K": [1.8, 1.8, 1.8, 2.1]}, "highest_power_factor_over_relaxation_time_1e10_W_per_m_K2_s": {"300 K": 6.1, "600 K": 20, "900 K": 35}, "doping_at_that_power_factor_per_cm3": {"300 K": 1e+21, "600 K": 1e+21, "900 K": 1e+21}, "seebeck_coefficient_at_that_power_factor_microvolt_per_K": {"300 K": -63, "600 K": -116, "900 K": -154}, "with_a_coefficient_of_at_least_100_microvolt_per_K": {"highest_power_factor_over_relaxation_time_1e10_W_per_m_K2_s": {"300 K": 4.2}, "doping_at_that_power_factor_per_cm3": {"300 K": 2e+20}, "seebeck_coefficient_at_that_power_factor_microvolt_per_K": {"300 K": -101}}, "gap_of_these_bands_eV": 4.39}, "ground_state": {"method": "r²SCAN", "program": "dft", "energy_above_hull_meV_per_atom": 14, "magnetic_order": "none"}, "notes_on_the_results": {"notes": ["The bands are r²SCAN's, corrected by a fit to HSE06's own levels at 36 k-points. Near the edges the fit misses a point that is left out of it by about 5 meV, on average.", "The bands have a gap of 4.39 eV, against a gap of 3.45 eV in r²SCAN with spin–orbit coupling.", "Within 0.3 eV of their bottom, the conduction bands have minima at Γ (one valley) and at A (one valley, 0.13 eV higher). Valleys with a barrier of under 15 meV between them count as one. Where two bands cross, the interpolation can make the crossing look like a valley.", "The sums count the calculated bands' states within 1.2 eV of the band edges, with BoltzTraP2's limit on the Fermi function's argument (fd._FD_XMAX) set to 60. For the second set, our script finds the mean squared velocity at each energy in bins of 0.005 meV, on up to eight randomly shifted k-meshes.", "BoltzTraP2 interpolated the bands from 116 k-points that symmetry leaves distinct, and misses further points near the edges by about 3 meV. The crystal's lattice planes lie up to 11.5 Å apart, so each k-point near a band edge was put on a line of 16 across the zone, at right angles to those planes. As a check, the sums were repeated with lines of half as many, and with a Fourier series that is smoother from one line to the next, each time with other random shifts. That changes the given tables of Seebeck coefficients and conductivities by 4% or less, with a coefficient's size taken as at least 86 μV/K and at most 500. The values along an axis are null wherever it conducts under 2% as well as the best, since the fit's errors of a few meV can exceed the bands' own dispersion along it.", "The values without an axis are for grains of all orientations side by side. It can conduct under 5% as well along c as it does at best, so the coefficient there is of little use.", "The highest power factor is sought among the dopings of 10¹⁷ to 10²¹ per cm³ that give the coefficient the carriers' own sign, and leave the Fermi level within 0.5 eV of the gap. At 300, 600 and 900 K it is still rising at one of those limits. At 300 K its coefficient is under 100 μV/K in size, so the carriers' own conduction of heat would leave a poor thermoelectric.", "The remaining notes are on the crystal's structure and ground state.", "The crystal lies 14 meV per atom above another structure of this formula, one from the Materials Project in space group P-3c1."]}, "run_times": {"this_property": ["r²SCAN+SOC single point with band energies, 4 runs (24 atoms, 36 k-points): from 14 s (bands at 4 k-points) to 41 s (bands at 34 k-points) on 16 vCPUs (AMD EPYC), summing to 99 s.", "Gaussian-process model of a hybrid's correction to the bands, 3 runs: 2 s each on 4 vCPUs (AMD EPYC), summing to 6 s.", "HSE06+SOC single point with band energies, 5 runs (24 atoms, 18 k-points, bands at 6 k-points, light settings): 66 to 91 s each on 32 vCPUs (AMD EPYC), summing to 6.8 min.", "r²SCAN+SOC single point with band energies, 2 runs (24 atoms, 36 k-points, bands at 42 k-points): 62 to 65 s each on 16 vCPUs (Intel Xeon).", "BoltzTraP2, band interpolation and Boltzmann transport, 3 runs (24 atoms, 16 bands): from 17 s (60 irreducible k-points) to 20 s (116 irreducible k-points) on 4 vCPUs (AMD EPYC), summing to 56 s.", "BoltzTraP2, band interpolation and search for valleys (24 atoms, 16 bands, 38 irreducible k-points): 2 s on 4 vCPUs (AMD EPYC).", "Together these used 4.7 vCPU-hours."]}}